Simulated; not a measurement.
{"formula": "La2WO6", "space_group": "P2_12_12_1", "property": "relaxed structure and formation energy", "method": {"name": "r²SCAN", "program": "dft", "known_error": "On oxides and halides in our tests, it missed measured formation enthalpies by 0.07 eV per atom and volumes by 1% on average. Its competing phases and elements may have used any of our builds. Put on one zero, their energies agreed within 0.13 meV per atom in nine of ten, but about one magnetic run in fifty ended in another state."}, "notes": ["A learned potential took the relaxation's first steps, and DFT finished it. No distortion of lower symmetry was looked for, except any that an order of spins or orbitals brings, so the crystal may be unstable against one.", "The values with spin–orbit coupling rest on a further run, with no atom moved. All the others leave it out.", "The hull is built from a list of measured and predicted phases of these elements, in the same method. Most of those were relaxed by a learned potential and then loosely by DFT, which in a few left the potential's cell as it was.", "In our tests the cohesive energies of 22 transition metals missed by 0.4 eV per atom on average, and a compound carries its elements' errors in proportion.", "A label such as La1 counts that element's sites, in the structure's order.", "A crystal with this formula and space group has been made, but this one began from another, predicted structure, and needn't have the same arrangement of atoms.", "The formation energy is relative to double hcp La, bcc W and O₂ molecules.", "The relaxed crystal is itself among the listed phases, one from the Materials Project.", "In a wide-gap oxide of Ti, V, Nb, Ta, Mo or W, the gap in r²SCAN is typically 0 to 15% below the measured edge of absorption, by our tests."], "structure": {"cell": {"a": 5.473, "b": 9.418, "c": 10.378}, "sites": [["La", "4a", 0.0276, 0.1051, 0.4583], ["La", "4a", 0.0241, 0.2202, 0.8657], ["W", "4a", 0.0413, 0.4963, 0.3555], ["O", "4a", 0.0647, 0.8527, 0.0211], ["O", "4a", 0.1727, 0.9513, 0.2771], ["O", "4a", 0.1803, 0.6343, 0.2455], ["O", "4a", 0.2041, 0.6359, 0.8245], ["O", "4a", 0.2151, 0.1099, 0.0606], ["O", "4a", 0.2526, 0.5884, 0.4897]], "relaxed_in": "r²SCAN", "before_relaxation": {"source": "a calculated one from the Alexandria database", "space_group": "P2_12_12_1", "cell": {"a": 5.522, "b": 9.527, "c": 10.455}, "sites": [["La", "4a", 0.0244, 0.104, 0.4592], ["La", "4a", 0.03, 0.2192, 0.8649], ["W", "4a", 0.0399, 0.4969, 0.3549], ["O", "4a", 0.0748, 0.8498, 0.0267], ["O", "4a", 0.1699, 0.951, 0.2836], ["O", "4a", 0.1804, 0.6369, 0.2441], ["O", "4a", 0.1973, 0.6339, 0.8231], ["O", "4a", 0.2204, 0.1117, 0.0635], ["O", "4a", 0.2472, 0.5872, 0.4912]]}}, "values": {"formation_energy_eV_per_atom": -3.274, "energy_above_hull_meV_per_atom": 0, "cohesive_energy_eV_per_atom": 6.93, "band_gap_eV": 3.77, "gap_is_direct": true, "least_direct_gap_eV": 3.77, "density_g_per_cm3": 6.92, "volume_Å3_per_atom": 14.86, "magnetic_order": "none", "formation_energy_with_spin_orbit_eV_per_atom": -3.268, "band_gap_with_spin_orbit_eV": 3.69, "least_direct_gap_with_spin_orbit_eV": 3.71, "dimensions_of_bonding": 3, "is_polar": false, "nearest_neighbours_Å": {"W–O": 1.86, "La–O": 2.36}, "neighbours": {"La1 and La2": "7 O at 2.36 to 2.68 Å [more O from 3.17 Å]", "W": "6 O at 1.86 to 2.01 Å [WO₆ octahedron, angles 82 to 101°]", "O1, O2, O3 and O4": "1 W at 1.86 to 1.95 Å and 2 La at 2.36 to 2.60 Å", "O5 and O6": "1 W at 1.97 to 2.01 Å and 3 La at 2.42 to 2.68 Å"}, "shortest_distances_of_other_pairs_Å": {"La–W": 3.42, "La–La": 3.95}, "lowest_mixture_of_other_formulas": [{"formula": "La2W2O9", "space_group": "P2_1/c", "share_of_atoms": 0.578, "formation_energy_eV_per_atom": -3.036, "structure_is_by_analogy": true}, {"formula": "La6WO12", "space_group": "R-3", "share_of_atoms": 0.422, "formation_energy_eV_per_atom": -3.503, "structure_is_from": "the Materials Project"}], "energy_above_that_mixture_meV_per_atom": -41}, "measured": ["Measured on La2WO6 (phase not stated): formation enthalpy -2807 kJ/mol.", "Measured on La2WO6 (Pmn21): volume 15.04 Å³/atom (298 K, diffraction)."], "notes_on_the_results": {"notes": ["Through its 7 O, La1 shares edges with 2 La and 3 W, and corners with 5 La and 1 W. Through its 7 O, La2 shares edges with 4 La and 2 W, and corners with 3 La and 3 W. Through its 6 O, W shares edges with 5 La, and corners with 4 La.", "The La₂W₂O₉ in the mixture lies 4 meV per atom below a measured form, which is in space group P-1 (COD 1507758).", "Another structure of this formula, a measured one (COD 4501292) in space group Pmn2_1, lies 7 meV per atom above the crystal.", "No moments survive from a start with parallel spins.", "The band gap is direct, at the zone-boundary point k = (0, 0.5, 0.5). Here k is in the reciprocal axes of the conventional cell."]}, "run_times": {"relaxation_and_ground_state": ["The learned potential PET-MAD, first guess at the structure, which DFT may not use (36 atoms): 21 s on 4 vCPUs (AMD EPYC).", "r²SCAN single point, 2 runs (36 atoms): 28 s (24 k-points, spin-polarised) and 34 s (72 k-points) on 16 vCPUs (AMD EPYC).", "r²SCAN single point (36 atoms, 12 k-points): 26 s on 4 vCPUs (AMD EPYC).", "r²SCAN relaxation (36 atoms, 24 k-points, 6 steps): 27 s on 16 vCPUs (AMD EPYC).", "r²SCAN single point with band energies, 2 runs (36 atoms, 24 k-points): 28 s (bands at 21 k-points) and 63 s (bands at 59 k-points) on 16 vCPUs (AMD EPYC).", "r²SCAN+SOC single point with band energies (36 atoms, 12 k-points, bands at 13 k-points): 69 s on 16 vCPUs (AMD EPYC).", "Together these used 70 vCPU-minutes."]}}